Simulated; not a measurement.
{"formula": "La2ScZrO", "space_group": "P4/mmm", "property": "electric field gradients and quadrupole couplings", "method": {"name": "r²SCAN", "program": "dft", "known_error": "In our tests on 74 crystals, none a known magnet or with a U, 83 quadrupole couplings lay typically 10% from the measured ones, but small ones can be far off, and in four salts with nearly degenerate d orbitals Fe's Mössbauer splittings were mostly 1.6 to 3 times too large."}, "notes": ["The gradients are for atoms at rest. Vzz is the tensor's principal value of largest size. A coupling is the size of eQVzz/h, for the isotope's tabulated quadrupole moment Q (Stone, IAEA, INDC(NDS)-0833, 2021).", "The gradients are those of the magnetic state, whose order, uneven filling of the orbitals or slight distortion can give a site a gradient or an asymmetry that the structure's symmetry forbids. Where it makes a site's atoms differ, the largest is given. An NQR line leaves out the hyperfine field of that order, which would split it."], "caution": "Some of these results are doubtful; see the notes after them.", "structure": {"cell": {"a": 5.333, "c": 4.192}, "sites": [["La", "2e", 0, 0.5, 0.5], ["Sc", "1a", 0, 0, 0], ["Zr", "1c", 0.5, 0.5, 0], ["O", "1b", 0, 0, 0.5]], "relaxed_in": "r²SCAN", "starting_structure": "a calculated one from the Alexandria database"}, "values": {"sites": {"La": {"Vzz_1e21_V_per_m2": -12.6, "asymmetry": 0.7, "isotope": "139La", "quadrupole_coupling_size_MHz": 62.6, "highest_NQR_line_MHz": 12.7}, "Sc": {"Vzz_1e21_V_per_m2": -8.24, "asymmetry": 0.0, "Vzz_axis": "along c (towards a neighbouring O)", "isotope": "45Sc", "quadrupole_coupling_size_MHz": 43.8, "highest_NQR_line_MHz": 9.39}, "Zr": {"Vzz_1e21_V_per_m2": 5.53, "asymmetry": 0.0, "isotope": "91Zr", "quadrupole_coupling_size_MHz": 23.5, "highest_NQR_line_MHz": 7.06}, "O": {"Vzz_1e21_V_per_m2": -2.13, "asymmetry": 0.0, "isotope": "17O", "quadrupole_coupling_size_MHz": 1.32, "highest_NQR_line_MHz": 0.395}}}, "ground_state": {"method": "r²SCAN", "program": "dft", "energy_above_hull_meV_per_atom": 70, "magnetic_order": "antiferromagnetic"}, "notes_on_the_results": {"notes": ["At La, Zr and O, a coarser mesh of k-points may change the gradient by up to a quarter, or by 0.04 × 10²¹ V/m² where it is small.", "The remaining notes are on the crystal's structure and ground state.", "Only some starts reach its moments, and DFT often gives such a metal moments that the real one lacks, so this one's may not be real."]}, "run_times": {"this_property": ["r²SCAN single point with electric field gradients, 2 runs (10 atoms, spin-polarised): 33 s (784 k-points) and 52 s (1,664 k-points) on 16 vCPUs (AMD EPYC)."]}}